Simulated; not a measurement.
{"title": "Co-reactant's ligand exchange, on hydroxylated monoclinic HfO₂(-111), with 2.3 terminal OH and 2.3 bridging OH per nm²: first HfCl₄ binds at O–H and loses Cl as HCl; then the grafted group loses Cl as HCl to another O–H; and in this step H₂O replaces the grafted group's Cl with OH, releasing HCl", "sort": "co-reactant's ligand exchange", "process": "Steps of this sort occur in a co-reactant's half-cycle of atomic layer deposition. These molecules and this surface are one of many combinations that were calculated for comparison, and need not be a working process.", "equation": "(O)₂HfCl₂* + H₂O → (O)₂HfCl(OH)* + HCl", "notation": "A star marks what is bound to the surface. The atoms before a grafted atom count the surface's hydrogens that its ligands have taken, and it may be bonded to more.", "surface": "hydroxylated monoclinic HfO₂(-111), with 2.3 terminal OH and 2.3 bridging OH per nm², carrying the product of O–H* + HfCl₄ → O–HfCl₃* + HCl, and then of O–H* + O–HfCl₃* → (O)₂HfCl₂* + HCl. As first prepared, its Hf atom was bonded to two O of the face's own", "molecules": ["HfCl₄, hafnium tetrachloride", "H₂O, water", "HCl, hydrogen chloride"], "series": [{"series": "on several surfaces: first HfCl₄ binds at X–H and loses Cl as HCl; then the grafted group loses Cl as HCl to another X–H; and in this step H₂O replaces the grafted group's Cl with OH, releasing HCl", "what_changes": "the surface", "here": "hydroxylated monoclinic HfO₂(-111), with 2.3 terminal OH and 2.3 bridging OH per nm²"}, {"series": "on hydroxylated monoclinic HfO₂(-111), with 2.3 terminal OH and 2.3 bridging OH per nm²: first HfL₄ binds at O–H and loses L as HL; then the grafted group loses L as HL to another O–H; and in this step H₂O replaces the grafted group's L with OH, releasing HL", "what_changes": "the ligand L", "here": "Cl"}, {"series": "on hydroxylated monoclinic HfO₂(-111), with 2.3 terminal OH and 2.3 bridging OH per nm²: H₂O replaces one Cl of grafted HfCl₄", "what_changes": "the number of ligands lost to the surface before", "here": 2}], "method": {"slab": "The slab was cut from the bulk crystal, with 3 trilayers, of which the lowest is held. Water was split on it, at places that were sought with the learned potential PET-MAD and ranked in r²SCAN+rVV10. Its back has the same ending, which is held too. The cell has r²SCAN+rVV10's own lattice constants. A terminal OH can lean over to bridge two Hf at almost no change of energy, so an adsorbate can move it. On the like face of ZrO₂ every OH is bridging. For this record DFT relaxed all but the 45 held atoms of the slab's 127 (Hf₃₇H₁₀O₇₈Cl₂), in a periodic cell of 11.87 by 12.09 Å at 114° (1.31 nm²) that is 27.5 Å high.", "dft": "Plane-wave PAW DFT in our DFT code, with a cutoff of 540 eV (around which the plane waves fade out), the Γ point alone, Gaussian smearing of 0.01 eV and a dipole correction. Each gas is one molecule in a box, at the same cutoff. Structures were converged on r²SCAN+rVV10's own forces, to 0.03 eV/Å unless a doubt says otherwise, by our optimiser, in which a learned potential only chooses the next point. Each energy is then a single point with a search for lower electronic states, magnetic ones included. The values in HSE06-D3(BJ), rev-vdW-DF2, RPBE and ωB97M-V are such single points on r²SCAN+rVV10's structures, and not those methods' own minima or saddles. RPBE has no dispersion term, so can put a state that dispersion binds, as it does a large adsorbed molecule, far too high.", "search": "Paths were searched with the potential PET-MAD (PET-MAD-S 1.6, learned from r²SCAN without spin), with D3(BJ) added. From 3 choices of reacting atoms it relaxed 199 poses with the bonds half made, tried to climb from 34 of them to saddles, and drove the bonds from 20 other starts, and found 20 paths, repeats included. The choices were of these sorts: at the grafted Hf, with the molecule's hydrogen going straight to the Cl; at the grafted Hf, with the molecule's proton passed on by an OH bonded to one Hf. A second learned potential made 150 further searches for saddles and relaxed 200 poses of the adsorbed gas. 5 of the lowest paths were then tried in DFT. The record gives one that runs downhill from the gas if there is one, and otherwise the lowest, preferring those without side reactions. Each saddle has a negative curvature in DFT, and was followed down on both sides. A lower path, or another reaction altogether, may exist. Any barrier between the gas and the path's start wasn't searched for in DFT.", "zero_point_terms": "They are harmonic, from the vibrations of 9 atoms at and around the reacting bonds, with all the others held. Each is for r²SCAN+rVV10's own states, and needn't suit a method whose value is between others.", "warnings": "The optimiser's points go through the program's interface for dynamics, which can warn of a trajectory's energy whenever the search jumps to an unrelated structure. A real change of electronic state at a given structure shows against its single point, and is then listed as a doubt."}, "known_errors": ["This sort of step missed our check against measurements. Against 4 measured apparent activation energies, of silanes with silica's OH and of water with Al–CH₃, with zero-point terms added, r²SCAN+rVV10 was off by 0.27 eV on average (31% of their mean size), and too low in 2. On the same structures the error was 0.26 eV (30%) in HSE06-D3(BJ), 0.28 eV (33%) in rev-vdW-DF2, 0.48 eV (56%) in RPBE. Of 5 differences over 0.3 eV between those cases, r²SCAN+rVV10 had the right sign in 3, and was off by 0.45 eV (55%) on average. One reference was measured in supercritical CO₂, and one is our slope through two measured rates. No barrier of a metal precursor, or on a nitride, was checked. As a rough test of energies, one molecule's ligand exchanges in r²SCAN+rVV10 released this share of a whole cycle's measured heat, which includes the film's condensation: 72% for Al₂O₃.", "In 97 random steps of this kind, searched with one potential, a second search with twice the tries found a path more than 0.1 eV lower, or one with no barrier, in 16, where barriers averaged 0.9 eV. Three slower ones hadn't ended, and neither search can find a mechanism that wasn't among its routes.", "On our structures, mostly of non-metals, VASP's single points repeated 133 of r²SCAN+rVV10's barriers to 0.008 eV on average (1% of their mean size), and 159 reaction energies to 0.012 eV (1%). A finer k-mesh moved such values by under 0.01 eV on average (under 1%), and by 0.17 eV at most.", "Energies are electronic ones, extrapolated to no smearing, with no zero-point, thermal or entropy terms and no spin–orbit coupling. They hold for this slab and coverage, and the slab's size wasn't varied for this case."], "doubts": ["Some of these results are doubtful; see the notes after them."], "reacting_bonds": {"site_and_mechanism": "at the grafted Hf, with the molecule's hydrogen going straight to the Cl", "bonds_to_form": ["H129–Cl127", "Hf125–O128"], "bonds_to_break": ["O128–H129"], "bonds_free_to_break_or_stay": ["Hf107–Cl127", "Hf125–Cl127"]}, "outcome": "One saddle was found on the path. The path's end lies 0.46 eV above the saddle, so the whole step needs more than its barrier. The path's largest rise is from the adsorbed complex to the products apart.", "values": [{"quantity": "barrier, for a part of the step", "definition": "The energy of the saddle less that of the adsorbed complex. The path itself starts 0.85 eV above the latter, and no barrier between those two was calculated.", "eV": {"r²SCAN+rVV10": 1.46, "HSE06-D3(BJ)": 1.43, "rev-vdW-DF2": 1.32, "RPBE": 1.04, "ωB97M-V": 1.51}, "agreement": "The slab's 4 methods with dispersion span 0.19 eV, or 13% of r²SCAN+rVV10's value.", "zero_point_term_to_add_eV": {"r²SCAN+rVV10": -0.05}}, {"quantity": "saddle's energy from the gas, for a part of the step", "definition": "The energy of the saddle less that of the reactants apart. It's negative where the saddle lies below the gas's level.", "eV": {"r²SCAN+rVV10": -0.13, "HSE06-D3(BJ)": -0.07, "rev-vdW-DF2": -0.1, "RPBE": 0.18, "ωB97M-V": -0.03}, "agreement": "The slab's 4 methods with dispersion agree on the sign, and span 0.10 eV, or 77% of r²SCAN+rVV10's value. RPBE, without dispersion, has the opposite sign to r²SCAN+rVV10.", "zero_point_term_to_add_eV": {"r²SCAN+rVV10": 0.06}}, {"quantity": "largest rise", "definition": "Each method's own largest rise from one state to a later one, between the reactants and the products, among the states that it calculated. In r²SCAN+rVV10 it's from the adsorbed complex to the products apart.", "eV": {"r²SCAN+rVV10": 2.04, "HSE06-D3(BJ)": 2.02, "rev-vdW-DF2": 1.8, "RPBE": 1.3, "ωB97M-V": 1.97}, "agreement": "The slab's 4 methods with dispersion span 0.24 eV, or 12% of r²SCAN+rVV10's value.", "zero_point_term_to_add_eV": {"r²SCAN+rVV10": -0.2}}, {"quantity": "adsorption energy", "definition": "The energy of the adsorbed complex less that of the reactants apart. It's negative where the gas binds, before it reacts. Only places near the reacting sites were searched.", "eV": {"r²SCAN+rVV10": -1.6, "HSE06-D3(BJ)": -1.51, "rev-vdW-DF2": -1.41, "RPBE": -0.86, "ωB97M-V": -1.55}, "agreement": "The slab's 4 methods with dispersion agree on the sign, and span 0.19 eV, or 12% of r²SCAN+rVV10's value. RPBE, without dispersion, has the same sign as r²SCAN+rVV10.", "zero_point_term_to_add_eV": {"r²SCAN+rVV10": 0.11}}, {"quantity": "reaction energy", "definition": "The energy of the products apart less that of the reactants apart. It's negative where the step releases energy. The surface after was relaxed from this path's end, and may not be in its lowest form.", "eV": {"r²SCAN+rVV10": 0.44, "HSE06-D3(BJ)": 0.52, "rev-vdW-DF2": 0.38, "RPBE": 0.43, "ωB97M-V": 0.42}, "agreement": "The slab's 4 methods with dispersion agree on the sign, and span 0.14 eV, or 32% of r²SCAN+rVV10's value. RPBE, without dispersion, has the same sign as r²SCAN+rVV10.", "zero_point_term_to_add_eV": {"r²SCAN+rVV10": -0.09}}, {"quantity": "reaction energy to the lowest product found", "definition": "The same equation's energy, to the lowest product of a separate search over sites and conformers, which a learned potential proposed and DFT relaxed. No path to that product was calculated. This case's series take this value. Its route or site, before it relaxed: at the grafted Hf, with the molecule's hydrogen going straight to the Cl. In it Hf107 is bonded to O83, O96, O85, O109, O116, O114 and O128; Hf125 is bonded to O121, O116, O128 and Cl126; O128 is bonded to H130, Hf125 and Hf107.", "eV": {"r²SCAN+rVV10": 0.35, "HSE06-D3(BJ)": 0.43, "rev-vdW-DF2": 0.27, "RPBE": 0.15, "ωB97M-V": 0.38}, "agreement": "The slab's 4 methods with dispersion agree on the sign, and span 0.16 eV, or 46% of r²SCAN+rVV10's value. RPBE, without dispersion, has the same sign as r²SCAN+rVV10."}, {"quantity": "reaction energy before anything leaves", "definition": "The energy of the path's end less that of the reactants apart.", "eV": {"r²SCAN+rVV10": 0.33, "HSE06-D3(BJ)": 0.39, "rev-vdW-DF2": 0.28, "RPBE": 0.39, "ωB97M-V": 0.32}, "agreement": "The slab's 4 methods with dispersion agree on the sign, and span 0.11 eV, or 33% of r²SCAN+rVV10's value. RPBE, without dispersion, has the same sign as r²SCAN+rVV10.", "zero_point_term_to_add_eV": {"r²SCAN+rVV10": -0.06}}, {"quantity": "desorption energy of what leaves", "definition": "The energy of the products apart less that of the path's end. It includes the surface's relaxation afterwards, and no barrier to it was searched for.", "eV": {"r²SCAN+rVV10": 0.12, "HSE06-D3(BJ)": 0.12, "rev-vdW-DF2": 0.1, "RPBE": 0.04, "ωB97M-V": 0.1}, "agreement": "The slab's 4 methods with dispersion agree on the sign, and span 0.02 eV, or 17% of r²SCAN+rVV10's value. RPBE, without dispersion, has the same sign as r²SCAN+rVV10.", "zero_point_term_to_add_eV": {"r²SCAN+rVV10": -0.04}}], "notes": ["Where two minima follow each other on the path, the saddle between them wasn't located. They can differ in conformation or in bonding.", "No rate is given, since the barrier or the vibrations that were calculated don't support one."], "states": {"about": "All of these are r²SCAN+rVV10's, unless a key names another method. An atom's number is its place in the cell, and a bonded neighbour is any atom within about 1.3 times the sum of the covalent radii, which at a saddle can be a mere contact. Energies count from the surface before the step, with any arriving gas far away. An imaginary wavenumber is from DFT's curvature along a direction that the optimiser's model gave, so its size is a lower limit. Stiff vibrations are the harmonic ones above 1300 cm⁻¹, of the atoms around the reacting bonds alone. A slab's gap and edges are those of the whole thin slab at its k-points, surface states and underside included, so they aren't the material's own. Where a molecule has no bound empty level, its LUMO is a state of its box. The dipole is the whole cell's, and is positive where its positive end is on top.", "in_order": [{"state": "the surface before the step", "is": "a minimum", "lengths_Å": {"Hf107–Cl127": 5.07, "Hf125–Cl127": 2.35}, "bonded_neighbours_Å": {"Hf107": "O83 2.00, O96 2.06, O116 2.11, O85 2.14, O109 2.16, O114 2.23", "Hf125": "O121 1.89, O116 2.03, O113 2.14, Cl127 2.35, Cl126 2.57", "Cl127": "Hf125 2.35"}, "bader_charges_e": {"Hf107": 2.73, "Hf125": 2.54, "Cl127": -0.66}, "gap_eV": {"r²SCAN+rVV10": 4.64, "HSE06-D3(BJ)": 5.76}, "band_edges_from_the_vacuum_eV": {"r²SCAN+rVV10": {"highest_filled": -7.66, "lowest_empty": -3.03}, "HSE06-D3(BJ)": {"highest_filled": -8.39, "lowest_empty": -2.62}}, "dipole_e_Å": -0.58}, {"state": "the arriving gas", "is": "a molecule of H₂O", "lengths_Å": {"O128–H129": 0.96}, "stiff_vibrations_per_cm": [1642, 3811, 3913], "bonded_neighbours_Å": {"O128": "H129 0.96, H130 0.96", "H129": "O128 0.96"}, "bader_charges_e": {"O128": -1.13, "H129": 0.57}, "homo_lumo_gap_eV": {"r²SCAN+rVV10": 7.22, "HSE06-D3(BJ)": 7.97}}, {"state": "the adsorbed complex", "is": "a minimum off the path, the lowest that was found with the gas whole, which may lie at another site", "energy_eV": -1.6, "lengths_Å": {"O128–H129": 0.96, "O128–Hf107": 2.23, "H130–O120": 1.59}, "stiff_vibrations_per_cm": [1659, 2702, 3790], "bonded_neighbours_Å": {"Hf107": "O96 2.06, O83 2.08, O116 2.13, O85 2.15, O109 2.21, O128 2.23, O114 2.28", "O120": "H123 0.97, Hf97 2.05", "O128": "H129 0.96, H130 1.02, Hf107 2.23", "H129": "O128 0.96", "H130": "O128 1.02"}, "bader_charges_e": {"Hf107": 2.76, "O120": -1.27, "O128": -1.25, "H129": 0.61, "H130": 0.66, "sum over the atoms from the gas": 0.02}, "gap_eV": {"r²SCAN+rVV10": 4.64, "HSE06-D3(BJ)": 5.75}, "dipole_e_Å": -0.41, "other_bonds_since_the_reactants": "Hf107–O128 formed"}, {"state": "the path's start", "is": "a minimum", "energy_eV": -0.75, "lengths_Å": {"H129–Cl127": 2.7, "Hf125–O128": 2.32, "O128–H129": 0.96, "Hf107–Cl127": 2.84, "Hf125–Cl127": 2.49}, "other_bonds_since_the_reactants": "Hf101–Cl126 and O113–Hf125 parted"}, {"state": "intermediate 1", "is": "a minimum", "energy_eV": -0.75, "lengths_Å": {"H129–Cl127": 2.66, "Hf125–O128": 2.32, "O128–H129": 0.96, "Hf107–Cl127": 2.83, "Hf125–Cl127": 2.5}, "other_bonds_since_the_reactants": "Hf101–Cl126 and O113–Hf125 parted"}, {"state": "the saddle", "is": "a saddle", "energy_eV": -0.13, "lengths_Å": {"H129–Cl127": 1.83, "Hf125–O128": 2.14, "O128–H129": 1.03, "Hf107–Cl127": 2.65, "Hf125–Cl127": 3.54}, "angles_deg": {"O128–H129–Cl127": 157, "Hf107–Cl127–H129": 112, "Hf125–Cl127–H129": 45, "H129–O128–Hf125": 105, "Cl127–Hf125–O128": 53}, "imaginary_wavenumber_per_cm": 61, "stiff_vibrations_per_cm": [1541, 2586, 3812], "bonded_neighbours_Å": {"Hf107": "O83 2.06, O96 2.07, O85 2.11, O109 2.17, O114 2.24, O116 2.25, Cl127 2.65", "Hf125": "O121 1.84, O116 1.93, O128 2.14, Cl126 2.36", "Cl127": "Hf107 2.65", "O128": "H130 0.96, H129 1.03, Hf125 2.14", "H129": "O128 1.03"}, "bader_charges_e": {"Hf107": 2.72, "Hf125": 2.54, "Cl127": -0.71, "O128": -1.24, "H129": 0.63}, "gap_eV": {"r²SCAN+rVV10": 4.72, "HSE06-D3(BJ)": 5.71}, "dipole_e_Å": 0.27, "other_bonds_since_the_reactants": "Hf101–Cl126 and O113–Hf125 parted"}, {"state": "intermediate 2", "is": "a minimum", "energy_eV": -0.94, "lengths_Å": {"H129–Cl127": 1.93, "Hf125–O128": 2.18, "O128–H129": 1.01, "Hf107–Cl127": 2.58, "Hf125–Cl127": 4.16}, "other_bonds_since_the_reactants": "Hf101–Cl126 parted"}, {"state": "the path's end", "is": "a minimum", "energy_eV": 0.33, "lengths_Å": {"H129–Cl127": 1.28, "Hf125–O128": 1.91, "O128–H129": 3.55, "Hf107–Cl127": 6.76, "Hf125–Cl127": 5.11}, "stiff_vibrations_per_cm": [2954, 3842], "bonded_neighbours_Å": {"Hf107": "O83 1.99, O96 2.05, O116 2.10, O85 2.14, O109 2.16, O114 2.24", "Hf125": "O121 1.90, O128 1.91, O116 2.05, O113 2.22, Cl126 2.54", "Cl127": "H129 1.28", "O128": "H130 0.96, Hf125 1.91", "H129": "Cl127 1.28"}, "bader_charges_e": {"Hf107": 2.72, "Hf125": 2.6, "Cl127": -0.29, "O128": -1.28, "H129": 0.3}, "gap_eV": {"r²SCAN+rVV10": 4.61, "HSE06-D3(BJ)": 5.72}, "dipole_e_Å": 0.03}, {"state": "the surface after the step", "is": "a minimum", "lengths_Å": {"Hf125–O128": 1.92}, "stiff_vibrations_per_cm": [3945], "bonded_neighbours_Å": {"Hf107": "O83 1.99, O96 2.05, O116 2.10, O85 2.14, O109 2.16, O114 2.24", "Hf125": "O121 1.90, O128 1.92, O116 2.04, O113 2.21, Cl126 2.54", "O128": "H130 0.95, Hf125 1.92"}, "bader_charges_e": {"Hf107": 2.72, "Hf125": 2.6, "O128": -1.26}, "gap_eV": {"r²SCAN+rVV10": 4.62, "HSE06-D3(BJ)": 5.73}, "band_edges_from_the_vacuum_eV": {"r²SCAN+rVV10": {"highest_filled": -6.89, "lowest_empty": -2.27}, "HSE06-D3(BJ)": {"highest_filled": -7.61, "lowest_empty": -1.88}}, "dipole_e_Å": -0.03}, {"state": "the leaving gas", "is": "a molecule of HCl", "lengths_Å": {"H129–Cl127": 1.28}, "stiff_vibrations_per_cm": [2968], "bonded_neighbours_Å": {"Cl127": "H129 1.28", "H129": "Cl127 1.28"}, "bader_charges_e": {"Cl127": -0.29, "H129": 0.29}, "homo_lumo_gap_eV": {"r²SCAN+rVV10": 7.77, "HSE06-D3(BJ)": 8.29}}]}, "structures": {"about": "Positions in Å of the reacting groups and the atoms that hold them, with the vacuum along +z. The slab is periodic in its plane, so two bonded atoms may be printed a cell apart. The minima and saddles are r²SCAN+rVV10's.", "the path's start": "O83 0.38 9.91 13.61; O85 -2.39 10.87 13.94; O96 0.65 12.41 14.83; Hf107 -0.63 10.82 15.11; O109 -1.54 8.90 15.41; O113 3.93 9.01 15.55; O114 -1.70 12.74 15.51; O116 1.19 10.00 16.09; O121 2.47 12.53 16.83; Hf125 1.70 11.05 17.65; Cl126 3.33 9.76 18.83; Cl127 -0.77 11.23 17.91; O128 1.44 11.96 19.76; H129 0.55 12.03 20.12; H130 2.01 11.52 20.42", "the saddle": "O83 0.39 9.93 13.63; O85 -2.38 10.88 13.96; O96 0.66 12.41 14.88; Hf107 -0.64 10.83 15.16; O109 -1.54 8.86 15.31; O113 3.89 9.06 15.60; O114 -1.69 12.77 15.51; O116 1.19 9.97 16.14; O121 2.58 12.48 16.81; Hf125 2.15 10.85 17.56; Cl126 4.01 9.96 18.72; Cl127 -1.39 10.76 17.71; O128 0.90 11.54 19.15; H129 -0.07 11.39 18.82; H130 0.98 12.43 19.50", "the path's end": "O83 0.35 9.89 13.56; O85 -2.39 10.87 13.93; O96 0.65 12.41 14.73; Hf107 -0.58 10.80 15.07; O109 -1.57 8.91 15.40; O113 3.66 9.13 15.78; O114 -1.68 12.69 15.59; O116 1.09 10.00 16.07; O121 2.53 12.33 16.71; Hf125 2.69 10.51 17.23; Cl126 5.20 10.71 17.61; Cl127 0.40 11.04 21.76; O128 2.09 10.10 19.00; H129 -0.32 9.99 21.60; H130 1.74 10.42 19.83"}, "notes_on_the_results": {"doubts": ["The search met a form of the surface 0.22 eV below the one that it began from, and energies count from the lower. A state that doesn't share that form may be too high by about as much.", "O128–H129 parted between intermediate 2 and the path's end, where no saddle was located, so the saddles given are those of other parts of the step.", "The path's start lies 0.85 eV above the adsorbed complex. No path up to it was converged, so a higher saddle may lie there. Or a much easier way may start from that complex."]}, "run_times": ["search for the lowest product with the learned potential PET-MAD and D3(BJ), 3 runs (129 to 131 atoms): 494 to 642 s each on 16 vCPUs (AMD EPYC).", "first guesses at the step's saddles with the learned potential PET-MAD and D3(BJ), 3 runs (129 to 131 atoms): 490 to 587 s each on 16 vCPUs (AMD EPYC, Intel Xeon).", "relaxations with a learned potential, and not DFT, 4 runs (127 to 130 atoms): 21 to 52 s each on one shared H100.", "checks of the proposed structures with the learned potential PET-MAD and D3(BJ), 4 runs (129 to 131 atoms): 30 to 349 s each on 8 vCPUs (AMD EPYC).", "r²SCAN+rVV10 relaxation in our DFT code, with the learned potential PET-MAD choosing the steps, 18 runs (126 to 130 atoms): 44 to 105 s each on 16 vCPUs (AMD EPYC).", "r²SCAN+rVV10 single point in our DFT code, with a search for lower electronic states, 23 runs (126 to 130 atoms): 99 to 352 s each on 16 vCPUs (AMD EPYC, Intel Xeon).", "r²SCAN+rVV10 relaxation of a molecule in our DFT code, with the learned potential PET-MAD choosing the steps, 3 runs (2 to 5 atoms): 12 to 22 s each on 8 vCPUs (AMD EPYC, Intel Xeon).", "r²SCAN+rVV10 single point of a molecule in our DFT code, with a search for lower electronic states, 3 runs (2 to 5 atoms): 15 to 31 s each on 8 vCPUs (AMD EPYC, Intel Xeon).", "search for the step's paths with the learned potential PET-MAD and D3(BJ) (130 atoms): 9,380 s on 16 vCPUs (AMD EPYC).", "searches for saddles and their ends with a learned potential, and not DFT, 3 runs (130 atoms): 34 to 668 s each on one shared H100.", "turning groups about their bonds, with no energies: 3 s on 4 vCPUs (AMD EPYC).", "r²SCAN+rVV10 search for saddles and their ends in our DFT code, with the learned potential PET-MAD choosing the steps (130 atoms): 5,562 s on 16 vCPUs (AMD EPYC).", "rev-vdW-DF2 single point in our DFT code, with a search for lower electronic states, 2 runs (127 to 128 atoms): 85 to 90 s each on 16 vCPUs (AMD EPYC).", "RPBE single point in our DFT code, with a search for lower electronic states, 2 runs (127 to 128 atoms): 54 to 62 s each on 16 vCPUs (AMD EPYC).", "HSE06-D3(BJ) single point in our DFT code, with a search for lower electronic states, 2 runs (127 to 128 atoms): 22 to 23 s each on one H200.", "ωB97M-V single point in our DFT code, with a search for lower electronic states, 2 runs (127 to 128 atoms): 54 to 55 s each on one H200.", "rev-vdW-DF2 single point of a molecule in our DFT code, with a search for lower electronic states, 2 runs (2 to 3 atoms): 11 to 31 s each on 8 vCPUs (AMD EPYC, Intel Xeon).", "RPBE single point of a molecule in our DFT code, with a search for lower electronic states, 2 runs (2 to 3 atoms): 5 to 6 s each on 8 vCPUs (AMD EPYC).", "HSE06-D3(BJ) single point of a molecule in our DFT code, with a search for lower electronic states, 2 runs (2 to 3 atoms): 12 to 41 s each on 8 vCPUs (AMD EPYC, Intel Xeon).", "ωB97M-V single point of a molecule in our DFT code, with a search for lower electronic states, 2 runs (2 to 3 atoms): 34 to 88 s each on 8 vCPUs (AMD EPYC, Intel Xeon).", "rev-vdW-DF2 single points on 4 structures in our DFT code, with a search for lower electronic states (130 atoms): 345 s on 16 vCPUs (AMD EPYC).", "RPBE single points on 4 structures in our DFT code, with a search for lower electronic states (130 atoms): 271 s on 16 vCPUs (AMD EPYC).", "HSE06-D3(BJ) single points on 4 structures in our DFT code, with a search for lower electronic states (130 atoms): 101 s on one H200.", "ωB97M-V single points on 4 structures in our DFT code, with a search for lower electronic states (130 atoms): 214 s on one H200.", "r²SCAN+rVV10 force constants by finite differences in our DFT code, 5 runs (127 to 130 atoms): 532 to 902 s each on 16 vCPUs (AMD EPYC).", "r²SCAN+rVV10 force constants by finite differences in our DFT code, 2 runs (2 to 3 atoms): 22 to 35 s each on 8 vCPUs (AMD EPYC)."]}